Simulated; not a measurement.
{"formula": "Li3Ag2NpS6", "space_group": "C2/m", "property": "plasma frequency and Fermi velocity", "method": {"name": "r²SCAN", "program": "The DFT code and BoltzTraP2 26.3.1", "known_error": "In our tests on 28 metals, its plasma frequencies missed the measured ones by 13% in the median and were mostly too high, most of all in the magnets Fe and FeSn, at 1.7 and 2.6 times the measured."}, "notes": ["BoltzTraP2 interpolated the bands from 398 irreducible k-points. The sums over the Fermi surface are at 300 K, without spin–orbit coupling. The plasma frequency is Drude's, unscreened. All electrons are taken to have one mean free path λ, which isn't calculated. Correlations that make electrons heavier are left out.", "In reality an actinide's 5f bands are much changed by spin–orbit coupling and by correlation, which are left out, so these figures are only a rough guide wherever those bands reach the Fermi level.", "These are the figures of the magnetic order that is given, and can change much with that order.", "The remaining notes are on the crystal's structure and ground state.", "A partly filled 5f shell has several states in r²SCAN, and a calculation can end in one that is up to 0.1 eV per atom above the lowest, with another gap and another ranking of the magnetic orders.", "The ground state's moments on neptunium are the spins alone, without the orbital moments that spin–orbit coupling brings. The real moments on neptunium, and their order, may be quite different, or they may vanish.", "r²SCAN puts the filled 5f levels of neptunium too high and the empty ones too low, which can close a gap.", "r²SCAN can give a metal moments that are too large, or that the real one lacks, and can choose the wrong order."], "structure": {"cell": {"a": 6.674, "b": 10.83, "c": 6.676, "beta": 112.57}, "sites": [["Li", "2a", 0, 0, 0], ["Li", "4g", 0, 0.3398, 0], ["Ag", "4h", 0, 0.177, 0.5], ["Np", "2d", 0, 0.5, 0.5], ["S", "4i", 0.2509, 0, 0.722], ["S", "8j", 0.2311, 0.3386, 0.767]], "relaxed_in": "r²SCAN", "starting_structure": "a calculated one from the Alexandria database"}, "values": {"plasma_frequency_eV": 1.23, "rms_fermi_velocity_1e5_m_per_s": 2.19, "resistivity_times_mean_free_path_1e-16_ohm_m2": 79.2, "lowest_plasma_frequency_eV": 0.52, "highest_plasma_frequency_eV": 1.87, "resistivity_times_mean_free_path_along_best_axis_1e-16_ohm_m2": 39.7, "resistivity_times_mean_free_path_along_worst_axis_1e-16_ohm_m2": 299}, "ground_state": {"method": "r²SCAN", "program": "dft", "energy_above_hull_meV_per_atom": 84, "magnetic_order": "antiferromagnetic"}, "notes_on_the_results": {"notes": ["The plasma frequency is 1.87 eV along b, 0.90 at 11° from the normal to the bc plane and 0.52 at 11° from c, with a root mean square of 1.23. On their own k-mesh, these sums have 0.22 states per eV and atom at the Fermi level.", "The resistivity times λ is 39.7 × 10⁻¹⁶ Ω m² along b, 107 at 10° from the normal to the bc plane and 299 at 10° from c, with a harmonic mean of 79.2."]}, "run_times": {"this_property": ["r²SCAN single point with band energies, 5 runs (24 atoms, 256 k-points, spin-polarised): from 1.9 min (bands at 55 k-points) to 7.2 min (bands at 398 k-points) on 16 vCPUs (Intel Xeon), summing to 22 min.", "BoltzTraP2, band interpolation and Boltzmann transport, 3 runs (24 atoms, 10 bands): from 4 s (55 irreducible k-points) to 7 s (398 irreducible k-points) on 4 vCPUs (AMD EPYC), summing to 16 s.", "Together these used 6.0 vCPU-hours."]}}